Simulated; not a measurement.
{"formula": "MnS", "space_group": "F-43m", "property": "the electronic and static permittivities, Born charges and optical vibrations at Γ", "method": {"name": "the dielectric response, starting from the crystal as relaxed in HSEsol", "program": "our DFT code", "run_in": "HSEsol", "as_run": ["Our DFT code calculated the response to a field and the vibrations at Γ by perturbation theory in HSEsol, for the relaxed crystal, in its magnetic order and averaged over that order's domains. The force constants come from a coarser k-mesh than usual, on which soft polar vibrations come out too soft."], "by_quantity": ["birefringence: HSEsol, of the electrons alone, at long wavelengths; in size", "refractive index: HSEsol, of the electrons alone, at long wavelengths"], "in_general": "Perturbation theory gives the electronic permittivity and, except in most magnets, the Born charges. Where it can't take the ground state's functional, another stands in. Harmonic vibrations give the ions' part. Against measurements, r²SCAN's electronic permittivity was typically 5% off (HSE06's 2%), at worst 31% high or 66% low, and the top frequency 3%. Across 120 crystals, r²SCAN's static permittivity was typically 4% off below 20, and 21% above. Our DFT code gives the electrons' response and force constants. A repeat uses VASP. Our own scripts take slopes where runs give only forces or Berry phases, impose symmetry and sum rules, find the modes, and apply Gonze and Lee's formulas."}, "notes": ["Our DFT code calculated the response to a field and the vibrations at Γ by perturbation theory in HSEsol, for the relaxed crystal, in its magnetic order and averaged over that order's domains. The force constants come from a coarser k-mesh than usual, on which soft polar vibrations come out too soft."], "structure": {"cell": {"a": 5.551}, "sites": [["Mn", "4a", 0, 0, 0], ["S", "4c", 0.25, 0.25, 0.25]], "relaxed_in": "HSEsol", "starting_structure": "a measured one from the Crystallography Open Database"}, "values": {"electronic_permittivity": 5.16, "static_permittivity": 7.6, "refractive_index": 2.271, "birefringence": 0, "lowest_optical_vibration_at_Γ_in_cm⁻¹": 291, "highest_vibration_at_Γ_without_the_longitudinal_shift_in_cm⁻¹": 291, "highest_vibration_at_Γ_with_the_longitudinal_shift_in_cm⁻¹": 352}, "notes_on_the_results": {"notes": ["Electronic permittivity ε∞, with the ions held: 5.16. Well below the gap and above the vibrations, the mean gives a refractive index of 2.271.", "Born charges in e, as means over directions: Mn +1.89, S −1.89.", "Static permittivity, with the ions free and the cell held: 7.57. The ions' part comes from the vibration at 291 cm⁻¹, whose kinetic energy is 63% S and 37% Mn.", "Optical vibrations at Γ, without the longitudinal shift, in cm⁻¹: 291* (×3). Those marked * are infrared-active. With the field that a long polar wave brings, the highest frequency in any direction is 352 cm⁻¹."]}, "run_times": {"this_calculation": ["Our DFT code, HSEsol DFPT Γ-point phonons with their ground state (8 atoms, 3×3×3 k-mesh, spin-polarised): 5.8 min on 16 vCPUs (Intel Xeon).", "Our DFT code, HSEsol single point (8 atoms, 32 k-points, spin-polarised): 86 s on 16 vCPUs (Intel Xeon).", "Our DFT code, HSEsol DFPT permittivity and Born charges with their ground state (8 atoms, 32 k-points, spin-polarised): 9.6 min on 16 vCPUs (Intel Xeon).", "Our DFT code, HSEsol DFPT permittivity and Born charges with their ground state (8 atoms, 5×5×5 k-mesh, spin-polarised): 10 min on 32 vCPUs (AMD EPYC).", "Together these used 9.8 vCPU-hours."]}}